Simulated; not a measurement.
{"material": "amorphous SiO₂/largely crystalline HfO₂ with an oxide layer of 50% La and 50% Na, at 10.9×10¹⁴ cations/cm²", "family": "thinner and thicker dipole layers between amorphous silica and largely crystalline hafnia", "design": {"dopant": "Na", "codopant": "La", "share": 50, "cations": 12}, "added_cations_1e14_per_cm2": {"La": 5.44, "Na": 5.44}, "method": "Learned potentials made this structure. NEP89 quenched the two films, and PET-MAD relaxed them, and then, with every mass set to 25 u, melted the middle of the stack at 5000 K, held it at 3200 K for 4.5 ps, cooled it to 1400 K in 9 ps and then to 100 K, and relaxed it. r²SCAN at 500 eV (PAW, Γ point, dipole correction) then relaxed it for up to 12 steps, towards 0.12 eV/Å. Atoms tagged 0 stayed where the potentials put them, and those tagged 2 moved as one body. The undoped stacks' and crystalline oxides' values were calculated beforehand in the DFT code, with the same PAW files. A threshold shift is the vacuum step of a blank, which is the same stack with a layer of HfO₂, less this stack's. The blank's layer has as many cations as this one. What HSE06 adds to the blank is taken from a blank with eight. No cell was tested for whether bonds still join the silica to the hafnia.", "check_against_measurements": "At this dose the method failed its check. With La, Al and Y, mean shifts from the blank were 0.37 V off, where predicting no shift gives 0.29, though the three came out in the measured order. From the stack with no layer, which wasn't the check's zero, they were 0.20 V off. The measured values were interpolated or scaled from other doses, and the other elements and quantities are unchecked at this one. Measured with La alone, in other stacks: −55 mV for each 10¹⁴/cm² (Suarez-Segovia et al., IEEE Electron Device Letters), and −0.35 V from a cap of unknown dose (Sato et al., VLSI Symposium 2008). No measured shift was compared for Na.", "limits": "There is no silicon channel, gate metal or fixed charge, and the layer was put at the interface by hand. The potentials have no explicit long-range electrostatics. PET-MAD's energies favour large dipoles more than r²SCAN's do, so it probably exaggerates differences between layers. The slab's free faces can set its gap. The melt's height is fixed by an assumed volume for each oxide, which the added thickness mostly repeats.", "note": "This is one small glass. Its step scatters from glass to glass by 0.6 to 1.2 V, depending on the layer, so only the mean of many is a prediction. A state's shares are as the DFT code divides it among the atoms, and another division would give other shares.", "zero_of_the_shifts": "The blank only adds HfO₂ to HfO₂, which should shift nothing, yet its vacuum step lies 0.41 ± 0.05 V from that of the stack with no layer, for an unknown cause. So the zero of these shifts is unsure by about that much, and those from the blank were mostly more negative than the measured ones.", "threshold_shift_of_all_cells_V": {"mean": -1.613, "standard_error": 0.081, "cells": 126, "mean_from_the_stack_with_no_layer": -1.198}, "r2SCAN": {"vacuum_step_hafnia_less_silica_eV": 0.177, "slab_gap_eV": 3.67, "highest_filled_state_shares": {"O": 0.95, "Si": 0.0, "Hf": 0.05, "Na": 0.0, "La": 0.0}, "lowest_empty_state_shares": {"O": 0.48, "Si": 0.13, "Hf": 0.0, "Na": 0.1, "La": 0.29}, "threshold_shift_V": -1.981, "largest_force_left_eV_per_angstrom": 0.109, "dopants": {"La": {"effective_coordination_number": 5.3, "oxygen_bond_angstrom": 2.42, "share_of_its_oxygens_on_Si": 0.5, "share_of_its_oxygens_on_Hf": 0.5}, "Na": {"effective_coordination_number": 4.25, "oxygen_bond_angstrom": 2.41, "share_of_its_oxygens_on_Si": 0.82, "share_of_its_oxygens_on_Hf": 0.23}}, "Si_O_Si_bridges": 40, "oxygens_on_one_Si": 16, "O_O_bonds": 0}, "structure_from_the_learned_potentials": {"cell_angstrom": [10.5, 10.5, 30.0], "elements": "O O Si O O O O O O Si Si O Si Si Si O O O Si O O O Si O O O Si Si O O Si O O O Si O Si O O Si O O O O O Si O Si O Si Si O O Si Si Si O O O O O Si O O O O Si Si O O O O Hf Hf O Hf O O Hf O Hf O O Hf Hf O Hf O Hf O O O O O O Hf O O O O O Hf O Hf O O Hf Hf O O Hf O O O O O O O O O Hf O O O O Hf O O Hf Hf Hf O O Hf O Hf Hf O O O O O Hf O O O Na O O O Na La O Na O O La La O Na Na La La O Na O O La", "tags": "100001000111110101000100000111101001000111011101100111001001000100101010111212121111222121222211111122111121212122212122121122121111222222221122111111111111111111111111", "positions_angstrom": [[5.33, 4.294, 10.184], [2.27, 1.735, 8.385], [4.449, 5.534, 6.188], [8.019, 7.15, 5.195], [8.524, 3.012, 6.42], [1.314, 3.989, 10.073], [5.318, 6.712, 5.447], [0.569, 9.319, 8.635], [6.514, 10.289, 7.685], [2.843, 0.742, 9.626], [6.023, 0.707, 15.591], [5.85, 8.889, 9.776], [9.492, 2.867, 12.83], [8.787, 0.203, 14.356], [6.81, 8.898, 8.503], [9.477, 2.9, 11.149], [5.598, 1.404, 5.822], [8.356, 8.996, 9.165], [6.651, 0.181, 6.087], [6.735, 7.722, 7.393], [9.37, 0.597, 7.839], [5.488, 2.257, 15.796], [8.494, 4.187, 7.532], [1.124, 5.967, 8.311], [9.398, 8.479, 6.886], [2.342, 7.92, 7.164], [1.857, 1.486, 6.798], [10.174, 3.855, 10.046], [1.906, 0.531, 10.89], [7.27, 0.758, 14.568], [3.183, 0.053, 15.241], [7.057, 4.287, 8.233], [8.107, 3.79, 13.137], [2.818, 5.676, 6.094], [5.484, 4.293, 8.577], [2.815, 9.819, 16.628], [4.62, 2.615, 6.32], [8.17, 0.663, 5.65], [8.886, 5.684, 7.116], [5.242, 10.087, 10.814], [9.809, 0.149, 15.579], [4.785, 10.397, 14.918], [1.88, 10.378, 6.566], [4.259, 9.254, 11.73], [0.326, 3.328, 13.507], [1.184, 5.664, 9.905], [4.791, 5.529, 7.783], [9.512, 7.854, 13.286], [4.425, 0.961, 10.18], [1.972, 9.331, 7.799], [1.638, 6.504, 6.844], [6.195, 5.447, 14.02], [9.22, 1.246, 13.114], [7.791, 5.226, 14.027], [9.27, 1.555, 6.516], [6.573, 7.714, 5.773], [10.031, 5.497, 10.325], [0.367, 1.914, 6.239], [4.869, 4.063, 5.588], [2.95, 1.725, 15.23], [4.868, 2.918, 7.922], [9.285, 6.987, 6.234], [3.149, 9.836, 8.791], [8.525, 6.498, 13.231], [9.59, 3.572, 8.56], [6.321, 9.27, 5.301], [4.173, 2.822, 14.98], [9.541, 9.507, 8.142], [8.606, 9.15, 13.819], [3.066, 2.214, 6.0], [2.106, 6.586, 10.774], [0.346, 6.641, 5.842], [2.817, 1.923, 19.469], [8.065, 4.603, 20.589], [10.291, 8.439, 20.922], [3.107, 0.766, 23.268], [6.707, 0.257, 21.036], [8.357, 9.858, 22.789], [4.776, 5.006, 20.468], [6.606, 7.453, 24.802], [10.035, 1.747, 19.289], [0.973, 2.89, 20.128], [8.737, 5.356, 18.881], [4.783, 9.967, 20.62], [10.106, 6.014, 23.279], [3.103, 4.64, 24.753], [8.36, 3.349, 24.375], [2.792, 2.932, 17.775], [4.858, 8.601, 24.373], [2.855, 6.628, 16.311], [1.358, 7.13, 22.986], [4.855, 1.884, 22.982], [4.857, 7.132, 22.984], [3.105, 9.89, 24.736], [3.381, 3.522, 20.552], [8.562, 9.66, 20.693], [1.292, 0.553, 19.037], [8.289, 8.022, 19.523], [6.546, 5.887, 21.175], [10.128, 5.646, 21.058], [10.105, 7.452, 24.802], [3.107, 6.013, 23.279], [2.989, 0.594, 21.172], [1.517, 4.703, 20.712], [9.692, 7.08, 17.246], [3.048, 5.958, 21.194], [6.606, 6.016, 23.276], [2.551, 4.85, 17.365], [10.111, 2.199, 24.795], [5.614, 8.827, 19.162], [8.357, 8.604, 24.374], [4.601, 0.952, 19.238], [8.362, 4.608, 22.796], [1.361, 1.884, 22.977], [1.352, 9.855, 22.789], [6.272, 3.808, 19.76], [6.609, 9.896, 24.745], [4.073, 5.607, 18.657], [4.862, 9.856, 22.79], [10.112, 4.642, 24.753], [1.406, 9.617, 20.537], [3.107, 2.196, 24.802], [10.122, 0.493, 21.111], [4.413, 2.803, 13.369], [4.852, 4.606, 22.796], [4.856, 3.349, 24.377], [8.423, 5.007, 15.491], [6.607, 4.642, 24.747], [9.611, 4.867, 17.078], [4.51, 6.302, 15.029], [10.109, 7.068, 19.347], [3.208, 8.706, 20.365], [8.355, 7.132, 22.985], [10.109, 0.764, 23.269], [6.607, 2.202, 24.798], [1.357, 8.599, 24.373], [6.607, 0.767, 23.27], [3.109, 7.45, 24.805], [10.106, 9.894, 24.744], [8.358, 1.883, 22.982], [1.112, 8.352, 18.722], [8.574, 2.716, 20.268], [1.36, 3.348, 24.375], [1.357, 4.604, 22.794], [9.607, 2.886, 17.653], [6.513, 0.398, 11.424], [0.678, 2.244, 15.897], [0.872, 4.608, 16.252], [3.515, 6.901, 13.502], [3.811, 4.32, 15.52], [8.544, 7.034, 10.674], [0.69, 8.727, 16.259], [0.295, 7.568, 14.217], [1.288, 5.409, 14.166], [9.996, 8.293, 11.821], [6.542, 0.132, 16.981], [6.735, 1.741, 18.849], [5.952, 2.614, 11.765], [8.637, 0.21, 18.949], [4.268, 6.168, 11.419], [2.034, 1.78, 12.798], [7.246, 8.426, 17.511], [2.118, 8.624, 12.219], [2.157, 10.012, 14.129], [8.749, 10.236, 11.34], [5.493, 7.469, 16.342], [1.15, 5.484, 18.825], [3.672, 7.978, 18.134]]}, "structure_after_r2SCAN": {"cell_angstrom": [10.5, 10.5, 30.0], "elements": "O O Si O O O O O O Si Si O Si Si Si O O O Si O O O Si O O O Si Si O O Si O O O Si O Si O O Si O O O O O Si O Si O Si Si O O Si Si Si O O O O O Si O O O O Si Si O O O O Hf Hf O Hf O O Hf O Hf O O Hf Hf O Hf O Hf O O O O O O Hf O O O O O Hf O Hf O O Hf Hf O O Hf O O O O O O O O O Hf O O O O Hf O O Hf Hf Hf O O Hf O Hf Hf O O O O O Hf O O O Na O O O Na La O Na O O La La O Na Na La La O Na O O La", "tags": "100001000111110101000100000111101001000111011101100111001001000100101010111212121111222121222211111122111121212122212122121122121111222222221122111111111111111111111111", "positions_angstrom": [[5.321, 4.337, 10.171], [2.27, 1.735, 8.385], [4.449, 5.534, 6.188], [8.019, 7.15, 5.195], [8.524, 3.012, 6.42], [1.223, 4.078, 10.163], [5.318, 6.712, 5.447], [0.569, 9.319, 8.635], [6.514, 10.289, 7.685], [2.843, 0.757, 9.607], [5.671, 1.059, 15.347], [5.838, 8.894, 9.763], [9.245, 3.18, 12.762], [8.437, 0.519, 14.215], [6.81, 8.898, 8.503], [9.254, 3.097, 11.091], [5.598, 1.404, 5.822], [8.346, 9.01, 9.141], [6.651, 0.181, 6.087], [6.735, 7.722, 7.393], [9.37, 0.597, 7.839], [5.17, 2.616, 15.58], [8.494, 4.187, 7.532], [1.124, 5.967, 8.311], [9.398, 8.479, 6.886], [2.342, 7.92, 7.164], [1.857, 1.486, 6.798], [10.087, 3.978, 10.04], [1.852, 0.61, 10.833], [6.896, 1.089, 14.278], [2.834, 0.44, 15.043], [7.057, 4.287, 8.233], [7.863, 4.112, 13.016], [2.818, 5.676, 6.094], [5.484, 4.293, 8.577], [2.5, 10.228, 16.443], [4.62, 2.615, 6.32], [8.17, 0.663, 5.65], [8.886, 5.684, 7.116], [5.222, 10.128, 10.778], [9.372, 0.5, 15.501], [4.426, 10.776, 14.662], [1.88, 10.378, 6.566], [4.195, 9.321, 11.658], [0.097, 3.661, 13.378], [1.125, 5.75, 9.919], [4.791, 5.529, 7.783], [9.268, 8.171, 13.138], [4.404, 0.999, 10.128], [1.972, 9.331, 7.799], [1.638, 6.504, 6.844], [5.889, 5.799, 13.761], [8.961, 1.572, 13.037], [7.479, 5.575, 13.842], [9.27, 1.555, 6.516], [6.573, 7.714, 5.773], [9.95, 5.625, 10.242], [0.367, 1.914, 6.239], [4.869, 4.063, 5.588], [2.616, 2.105, 15.013], [4.868, 2.918, 7.922], [9.285, 6.987, 6.234], [3.149, 9.836, 8.791], [8.263, 6.821, 13.048], [9.59, 3.572, 8.56], [6.321, 9.27, 5.301], [3.846, 3.188, 14.774], [9.541, 9.507, 8.142], [8.352, 9.473, 13.649], [3.066, 2.214, 6.0], [2.019, 6.708, 10.762], [0.346, 6.641, 5.842], [2.415, 2.362, 19.192], [7.665, 5.04, 20.327], [9.907, 8.909, 20.676], [2.71, 1.236, 22.988], [6.32, 0.736, 20.76], [7.96, 10.327, 22.509], [4.388, 5.418, 20.232], [6.209, 7.922, 24.523], [9.656, 2.183, 19.02], [0.582, 3.324, 19.86], [8.345, 5.811, 18.638], [4.404, 10.449, 20.346], [9.71, 6.483, 22.999], [2.706, 5.109, 24.473], [7.963, 3.819, 24.096], [2.354, 3.345, 17.487], [4.461, 9.07, 24.093], [2.547, 7.024, 16.086], [0.961, 7.599, 22.707], [4.458, 2.354, 22.702], [4.46, 7.602, 22.705], [2.708, 10.36, 24.456], [2.974, 3.955, 20.288], [8.169, 10.128, 20.436], [0.897, 0.986, 18.746], [7.902, 8.452, 19.334], [6.147, 6.336, 20.9], [9.745, 6.106, 20.798], [9.708, 7.922, 24.522], [2.71, 6.482, 22.999], [2.586, 1.063, 20.891], [1.131, 5.132, 20.45], [9.291, 7.559, 17.032], [2.652, 6.404, 20.906], [6.209, 6.486, 22.996], [2.166, 5.272, 17.126], [9.714, 2.669, 24.516], [5.246, 9.287, 18.928], [7.96, 9.073, 24.094], [4.219, 1.428, 18.959], [7.965, 5.078, 22.516], [0.964, 2.353, 22.697], [0.955, 10.325, 22.509], [5.883, 4.236, 19.513], [6.212, 10.365, 24.465], [3.695, 6.008, 18.409], [4.465, 10.326, 22.51], [9.715, 5.111, 24.474], [1.026, 10.07, 20.276], [2.71, 2.666, 24.523], [9.735, 0.958, 20.837], [4.127, 3.132, 13.174], [4.455, 5.075, 22.517], [4.459, 3.818, 24.098], [8.035, 5.402, 15.332], [6.21, 5.112, 24.467], [9.282, 5.31, 16.872], [4.22, 6.648, 14.874], [9.723, 7.515, 19.139], [2.833, 9.177, 20.13], [7.958, 7.602, 22.705], [9.712, 1.234, 22.99], [6.21, 2.672, 24.519], [0.96, 9.069, 24.094], [6.21, 1.236, 22.991], [2.712, 7.919, 24.525], [9.709, 10.363, 24.464], [7.961, 2.353, 22.703], [0.759, 8.763, 18.501], [8.193, 3.169, 19.976], [0.963, 3.818, 24.095], [0.96, 5.074, 22.514], [9.254, 3.334, 17.384], [6.483, 0.468, 11.344], [0.375, 2.694, 15.7], [0.514, 5.078, 15.982], [3.222, 7.222, 13.356], [3.498, 4.682, 15.312], [8.416, 7.119, 10.662], [0.346, 9.134, 16.096], [0.029, 7.882, 14.086], [1.068, 5.775, 13.922], [9.795, 8.562, 11.676], [6.204, 0.489, 16.718], [6.363, 2.184, 18.564], [5.818, 2.679, 11.786], [8.254, 0.645, 18.681], [4.256, 6.415, 11.428], [1.778, 2.11, 12.592], [6.933, 8.799, 17.294], [1.946, 8.848, 12.127], [1.821, 10.368, 13.939], [8.725, 10.538, 11.203], [5.195, 7.837, 16.123], [0.733, 5.896, 18.548], [3.332, 8.371, 17.941]]}, "run_times": ["melt and quench of 2 cells with the learned potential PET-MAD, 64 runs (168 atoms): 3,001 to 10,819 s each on 4 vCPUs (AMD EPYC, Intel Xeon).", "r²SCAN relaxation, 126 runs (168 atoms): 140 to 1,086 s each on 16 vCPUs (AMD EPYC, Intel Xeon).", "HSE06 single point, 4 runs (168 atoms): 629 to 934 s each on 16 vCPUs (AMD EPYC, Intel Xeon)."]}